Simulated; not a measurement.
{"formula": "La5O4(SeO3)2Cl3", "space_group": "C2/m", "property": "orbital make-up of the electronic states", "method": {"name": "r²SCAN, with Löwdin's projections of the states", "program": "our DFT code", "known_error": "In our tests on 61 crystals, our DFT code and VASP agreed within 0.05 eV on a centre and 1 point on a share nine times in ten, but another choice of orbitals often changes a share by 10 to 60% of itself, and typically moves a centre by 0.1 eV, or by 0.3 for an early metal's d and 0.7 for a metal's p."}, "notes": ["Our DFT code projects the states on free atoms' orbitals, made orthogonal by Löwdin's method, and our own script averages over energy, so counts and shares are approximate.", "A shell's centre is the mean energy of the middle 80% of its filled states, over all its element's atoms, and its marks are the means around their 10% and 90% points. Its count includes its share of the bonds, so a formally empty shell has one too.", "What a shell has below the lowest energy that is counted, as in the 2s bands of N, O and F, is left out, so its count can be short.", "Energies are from the valence-band top, and states are counted down to −12 eV. A shell may have gaps between its marks, so its centre is a mean and needn't be a level. Weight in a distant band can pull a mark far out, and the centre too.", "The shares of the highest filled and the lowest empty state are means over any states that are degenerate with them. Those within 0.3 eV can differ, since a flatter band nearby can outweigh that state.", "The rest of the states lies in shells that aren't named, such as most elements' outer s, or in no orbital, as between the atoms. Most metals' empty p shells aren't projected on, so their neighbours' counts and shares take in part of that weight.", "The d shell of La is wide enough to take in part of the neighbours' states, so its weight in the filled states can be too high.", "The f shell of La is empty in the free atom, so its count is mixed in from other states, and its weight in the filled states depends much on the projection.", "r²SCAN puts the empty f levels of La too low, so their share of the lowest empty states can be too high.", "These states are calculated without spin–orbit coupling, which would split Se 4p.", "The remaining notes are on the crystal's structure and ground state.", "The gap in r²SCAN is typically 20 to 30% too narrow, by our tests."], "structure": {"cell": {"a": 13.021, "b": 5.659, "c": 10.067, "beta": 92.34}, "sites": [["La", "2a", 0, 0, 0], ["La", "4i", 0.2927, 0, 0.1105], ["La", "4i", 0.388, 0, 0.7535], ["Se", "4i", 0.0807, 0, 0.6876], ["Cl", "2d", 0, 0.5, 0.5], ["Cl", "4i", 0.1735, 0, 0.3621], ["O", "4i", 0.206, 0, 0.7339], ["O", "8j", 0.0442, 0.2317, 0.7881], ["O", "8j", 0.1473, 0.2548, 0.0612]], "relaxed_in": "r²SCAN", "starting_structure": "a calculated one from the Open Quantum Materials Database"}, "values": {"filled_shells": {"La 5d": {"electrons_per_atom": 1.1, "centre_eV": -2.03, "lower_mark_eV": -4.5, "upper_mark_eV": -0.9}, "La 4f": {"electrons_per_atom": 0.2, "centre_eV": -1.12, "lower_mark_eV": -3.0, "upper_mark_eV": -0.3}, "Se 4p": {"electrons_per_atom": 2.1, "centre_eV": -5.09, "lower_mark_eV": -6.2, "upper_mark_eV": -1.5}, "Cl 3p": {"electrons_per_atom": 5.5, "centre_eV": -1.26, "lower_mark_eV": -2.2, "upper_mark_eV": -0.6}, "O 2p": {"electrons_per_atom": 4.7, "centre_eV": -2.05, "lower_mark_eV": -5.3, "upper_mark_eV": -0.5}}, "shares_within_0.3_eV_of_the_valence_band_top_percent": {"O 2p": 82, "Cl 3p": 6, "La 4f": 4, "La 5d": 3, "the rest": 4}, "shares_within_0.3_eV_of_the_conduction_band_bottom_percent": {"La 5d": 32, "Se 4p": 25, "La 4f": 20, "O 2p": 10, "the rest": 12}, "shares_of_the_highest_filled_state_percent": {"O 2p": 87, "La 5d": 5, "La 4f": 4, "Cl 3p": 2, "the rest": 2}, "shares_of_the_lowest_empty_state_percent": {"La 5d": 50, "La 4f": 16, "Se 4p": 16, "O 2p": 9, "the rest": 9}}, "ground_state": {"method": "r²SCAN", "program": "our DFT code", "energy_above_hull_meV_per_atom": 13, "magnetic_order": "none"}, "run_times": {"this_property": ["Our DFT code, r²SCAN single point with density of states (20 atoms, 75 k-points, 726-point k-mesh for the density of states): 95 s on 16 vCPUs (Intel Xeon)."]}}